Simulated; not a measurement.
{"formula": "Ga2TeSe2", "space_group": "I4_1md", "property": "band gap", "method": {"name": "HSE06, without phonons or spin–orbit coupling, but for the values that name the coupling", "program": "dft", "known_error": "In our tests on 150 semiconductors to which it gave 1 to 4 eV, HSE06 missed the measured gap by 0.3 eV on average, and was up to about 1 eV too narrow in ionic ones."}, "notes": ["The change that spin–orbit coupling makes to the gap is from HSE06 made self-consistent with it.", "In our tests on 16 gaps under 4 eV, HSE06 with the coupling was 0.2 eV narrower than measured on average, and it can be 1 eV narrower in an ionic crystal.", "Coordinates of k are in the reciprocal axes of the conventional cell."], "values": {"band_gap_eV": 2.52, "gap_type": "indirect", "valence_top_at": "Γ", "conduction_bottom_at": "zone-boundary point k = (0.5, 0, 0.5)", "least_direct_gap_eV": 2.67, "least_direct_gap_at": "Γ", "band_gap_with_spin_orbit_eV": 2.33, "least_direct_gap_with_spin_orbit_eV": 2.42}, "structure": {"cell": {"a": 7.279, "c": 10.676}, "sites": [["Ga", "8b", 0, 0.2252, 0], ["Te", "4a", 0, 0, 0.5994], ["Se", "8b", 0, 0.2496, 0.2255]], "relaxed_in": "r²SCAN+rVV10", "starting_structure": "a calculated one from the Materials Project"}, "ground_state": {"method": "r²SCAN+rVV10", "program": "dft", "energy_above_hull_meV_per_atom": 0, "band_gap_eV": 2.02, "band_gap_with_spin_orbit_eV": 1.85, "magnetic_order": "none"}, "run_times": {"this_property": ["HSE06 single point with band energies, 2 runs (10 atoms, bands at 1 k-point): 39 s (16 k-points) and 1.7 min (75 k-points) on 16 vCPUs (AMD EPYC).", "HSE06+SOC single point with band energies (10 atoms, 16 k-points, bands at 1 k-point): 1.7 min on 16 vCPUs (AMD EPYC).", "Together these used 65 vCPU-minutes."]}}